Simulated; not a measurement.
{"formula": "CaYIn2", "space_group": "P4/mmm", "property": "plasma frequency and Fermi velocity", "method": {"name": "r²SCAN", "program": "The DFT code and BoltzTraP2 26.3.1", "known_error": "In our tests on 28 metals, its plasma frequencies missed the measured ones by 13% in the median and were mostly too high, most of all in the magnets Fe and FeSn, at 1.7 and 2.6 times the measured."}, "notes": ["BoltzTraP2 interpolated the bands from 192 irreducible k-points. The sums over the Fermi surface are at 300 K, without spin–orbit coupling. The plasma frequency is Drude's, unscreened. All electrons are taken to have one mean free path λ, which isn't calculated. Correlations that make electrons heavier are left out."], "caution": "The crystal's structure or ground state is in some doubt; see the notes after the results.", "values": {"plasma_frequency_eV": 4.6, "rms_fermi_velocity_1e5_m_per_s": 6.93, "resistivity_times_mean_free_path_1e-16_ohm_m2": 17.7, "lowest_plasma_frequency_eV": 4.4, "highest_plasma_frequency_eV": 4.98, "resistivity_times_mean_free_path_along_best_axis_1e-16_ohm_m2": 14.2, "resistivity_times_mean_free_path_along_worst_axis_1e-16_ohm_m2": 20.2}, "structure": {"cell": {"a": 3.765, "c": 7.705}, "sites": [["Ca", "1a", 0, 0, 0], ["Y", "1b", 0, 0, 0.5], ["In", "2h", 0.5, 0.5, 0.2557]], "relaxed_in": "r²SCAN", "starting_structure": "a calculated one from the Alexandria database"}, "ground_state": {"method": "r²SCAN", "program": "dft", "energy_above_hull_meV_per_atom": 9, "magnetic_order": "none"}, "notes_on_the_results": {"notes": ["The plasma frequency is 4.40 eV in the ab plane and 4.98 along c, with a root mean square of 4.60. On their own k-mesh, these sums have 0.46 states per eV and atom at the Fermi level.", "The resistivity times λ is 20.2 × 10⁻¹⁶ Ω m² in the ab plane and 14.2 along c, with a harmonic mean of 17.7.", "The remaining notes are on the crystal's structure and ground state.", "Learned potentials relaxed some other structures of this formula and put them higher, and DFT didn't calculate them, so one may still be lower."]}, "run_times": {"this_property": ["r²SCAN single point with band energies, 3 runs (4 atoms, 432 k-points): from 11 s (bands at 75 k-points) to 23 s (bands at 320 k-points) on 4 vCPUs (AMD EPYC), summing to 48 s.", "BoltzTraP2, band interpolation and Boltzmann transport, 2 runs (4 atoms, 5 bands): 11 s (75 irreducible k-points) and 12 s (192 irreducible k-points) on 4 vCPUs (AMD EPYC).", "Together these used 4.7 vCPU-minutes."]}}